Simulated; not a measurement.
{"formula": "La2Co2O5", "space_group": "Pnma", "property": "magnetic ordering temperature, exchange couplings and magnons", "method": {"name": "r²SCAN linear response, with a classical Monte Carlo", "program": "The DFT code and UppASD 6.0.2"}, "notes": ["The spins are turned slightly, with all the electrons free to relax, and the energy is mapped on E = −Σ J e·e over pairs of unit vectors, so a positive J favours parallel spins.", "The magnons are from linear spin-wave theory without anisotropy.", "The response leaves out the U with which the crystal was relaxed.", "The Curie–Weiss temperature is much rougher than an ordering temperature, and can have the wrong sign where couplings compete.", "A coupling's neighbours are the number of such pairs that an atom of its first site has, on average.", "With the same couplings, quantum spins S would have mean-field and Curie–Weiss temperatures (S + 1)/S times as large as these classical ones.", "An element's sites are numbered as they come in the structure.", "The remaining notes are on the crystal's structure and ground state.", "In our tests on oxides, the gap in r²SCAN with a U missed measured ones by 0.5 eV on average, and was about as often too wide as too narrow.", "r²SCAN+U can choose the wrong magnetic order, or give one to a crystal that really has none."], "caution": "Some of these results are doubtful; see the notes after them.", "structure": {"cell": {"a": 5.523, "b": 15.888, "c": 5.676}, "sites": [["La", "8d", 0.0303, 0.1125, 0.4862], ["Co", "4a", 0, 0, 0], ["Co", "4c", 0.0508, 0.25, 0.9467], ["O", "4c", 0.4071, 0.25, 0.8807], ["O", "8d", 0.0326, 0.6407, 0.9213], ["O", "8d", 0.284, 0.0172, 0.7821]], "relaxed_in": "r²SCAN+U (U = 2.3 eV on Co)", "starting_structure": "a calculated one from the Materials Project"}, "values": {"neel_temperature_K": 222, "mean_field_temperature_K": 335, "curie_weiss_temperature_K": -242, "model_keeps_the_order": true, "magnon_bandwidth_meV": 76, "fastest_magnon_speed_km_per_s": 14, "mean_spins_with_what_they_induce_μB": {"Co1": 2.84, "Co2": 2.93}, "chief_couplings": [{"pair": "Co2–Co2", "distance_Å": 3.55, "neighbours": 2, "spins": "opposed", "J_meV": -6.4}, {"pair": "Co2–Co2", "distance_Å": 5.52, "neighbours": 2, "spins": "parallel", "J_meV": -1.1}, {"pair": "Co1–Co1", "distance_Å": 3.96, "neighbours": 4, "spins": "opposed", "J_meV": -17.4}, {"pair": "Co1–Co1", "distance_Å": 5.52, "neighbours": 2, "spins": "parallel", "J_meV": 0.9}, {"pair": "Co1–Co1", "distance_Å": 5.68, "neighbours": 2, "spins": "parallel", "J_meV": 1.4}, {"pair": "Co1–Co1", "distance_Å": 7.92, "neighbours": 2, "spins": "parallel", "J_meV": 1.2}, {"pair": "Co1–Co1", "distance_Å": 7.92, "neighbours": 2, "spins": "parallel", "J_meV": 0.7}, {"pair": "Co1–Co2", "distance_Å": 3.99, "neighbours": 2, "spins": "opposed", "J_meV": -11.8}]}, "ground_state": {"method": "r²SCAN+U", "program": "dft", "energy_above_hull_meV_per_atom": 24, "magnetic_order": "antiferromagnetic"}, "notes_on_the_results": {"notes": ["In this calculation it is an insulator.", "All of one atom's couplings add up to: Co1 +103, Co2 +32.7 meV. In such a sum each counts as positive where it favours this order. The model fades them out between 7 and 14 Å, and each sum is of the faded ones, though the chief couplings are given whole. In the model, parallel spins lie 66 meV per spin above this order, with the structure held.", "In the model this order is stable against every small turn, so no spiral, canting or other order lies lower.", "Near its ordering temperature its more weakly coupled spins have lost most of their order, which loosens the ties among the rest. So that temperature is from a second Monte Carlo, on a larger sample that is shaped for the stiffness left there. It is only an estimate, and may be the temperature at which the order spreads across one of that sample's layers.", "The response is on a k-mesh of 36 points, with a smearing of 0.05 eV."]}, "run_times": {"this_property": ["r²SCAN single point (36 atoms, 32 k-points, spin-polarised, light settings): 53 s on 16 vCPUs (AMD EPYC).", "r²SCAN single point with exchange couplings (36 atoms, 36 k-points, spin-polarised): 9.6 min on 16 vCPUs (Intel Xeon).", "UppASD, classical Heisenberg Monte Carlo temperature scan with the model's ground state and spin waves (8 spins and 720 couplings per cell, supercells of some thousands of spins): 1.9 min on 2 vCPUs (AMD EPYC).", "UppASD, classical Heisenberg Monte Carlo temperature scan on a larger sample (a supercell of some tens of thousands of spins): 9.5 min on 4 vCPUs (AMD EPYC).", "Together these used 3.5 vCPU-hours."]}}